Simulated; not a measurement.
{"material": "amorphous Ti₀.₈Zr₀.₂O₂ on GaN", "family": "amorphous insulators on GaN and silicon carbide", "design": {"channel": "GaN", "host": "Ti", "guest": "Zr", "share": 0.2, "nitrogen": 0}, "what": "one cell of amorphous Ti₀.₈Zr₀.₂O₂", "formula": "Ti28Zr7O70", "method": "Quenched from the melt with the learned potential PET-MAD, which also gave the vibrations, and relaxed with its cell in r²SCAN (our DFT code). The gap with vibrations is from one snapshot, so its difference from the gap at rest is noisy. A gap is at Γ. It passes over one filled level for every 20 anions, and up to as many empty ones that are spread over fewer than ten atoms. The number of empty levels that are passed over is 1 in r²SCAN, 0 in HSE06, and in dielectric-dependent PBE0 0 at rest and 2 in the snapshot. So those four gaps may not all end on the same level. With no empty level passed over in each, and the same filled ones, the gaps would be 3.41, 4.62, 5.01 and 4.50 eV. Our DFT code is version 0.2.0, and VASP is version 6.6.1, in our patched build r10. PET-MAD gives forces in two ways, as the gradient of its energy and by a quicker direct prediction, which needn't agree with it. This cell was quenched with the gradient, and the glasses in the method's own check against measurements with the direct forces. The optical permittivity is from r²SCAN in VASP.", "check_against_measurements": {"summary": "Barriers for holes were compared with 18 photoemission values from three groups, mostly of simple oxides on GaN. A change of insulator within one group's values was 0.63 eV off, against 1.03 eV for predicting no change, but among the metal oxides alone it was hardly better than predicting no change. Barriers for electrons failed the same check (1.6 eV off, no better than no change), and oxynitrides, the interface's own dipole and the other properties are unchecked.", "properties": {"barrier for holes": {"bar": "missed, with an error in a change of 0.63 eV, where 0.5 was allowed and predicting no change gives 1.03", "least_change_taken_as_resolved": "0.65 eV"}}, "failed": {"barrier for electrons": "an error in a change of 1.63 eV, against a bar of 0.50 and 1.60 for predicting no change"}}, "known_limit": "Against 12 measured cases on GaN and SiC, ten of this method's conduction edges were within about 0.8 eV, as often high as low. MgO's was about 3 eV too low, and that of an oxide of Al and Ti 1.5 eV too high. So a change in the barrier for electrons between insulators was no better than predicting none.", "caveats": ["By our own rule, a cell is partly crystallised if its cations' strongest Bragg peak is over half a perfect crystal's. Glassy ones have 0.15 to 0.4 of it, and some lie between.", "The hybrid's gaps of these glasses can miss those of real films by about 2 eV either way. Silica's is 9.9 eV against a measured 8.9 (Afanas'ev and Stesmans, 2000), and MgO's barriers on GaN are 2.3 eV for holes and 0.1 for electrons, against a measured 1.2 and 2.8 (Supardan and colleagues, 2019)."], "quench_ps": 13.8, "partly_crystallised": false, "density_g_cm3": 3.743, "optical_permittivity_zz": 4.737, "gap_ev": {"r2scan": 3.52, "hse06": 4.622, "dielectric_dependent_pbe0": 5.012, "dielectric_dependent_pbe0_with_vibrations": 4.741}, "cations": {"Ti": {"anions_around": 5.321, "median_bond_angstrom": 1.935}, "Zr": {"anions_around": 6.714, "median_bond_angstrom": 2.134}}, "largest_force_left_ev_angstrom": 0.026, "structure_from_learned_potential": {"lattice_angstrom": [[11.325, 0.0, 0.0], [0.0, 11.325, 0.0], [0.0, 0.0, 11.325]], "sites_fractional": [["Ti", 0.7481, 0.9328, 0.8524], ["O", 0.3705, 0.0712, 0.641], ["O", 0.223, 0.1018, 0.8945], ["Ti", 0.3686, 0.0103, 0.4832], ["O", 0.0248, 0.7937, 0.9826], ["O", 0.3968, 0.2764, 0.0174], ["O", 0.1008, 0.7372, 0.5786], ["O", 0.765, 0.0871, 0.7626], ["O", 0.9917, 0.5221, 0.9442], ["O", 0.6003, 0.2382, 0.8481], ["O", 0.8269, 0.6002, 0.0681], ["O", 0.3087, 0.3765, 0.5105], ["O", 0.6214, 0.3743, 0.1137], ["O", 0.189, 0.6317, 0.7703], ["Zr", 0.1636, 0.8189, 0.4305], ["Ti", 0.1176, 0.3461, 0.5555], ["Zr", 0.7355, 0.2644, 0.1835], ["O", 0.9023, 0.9271, 0.1605], ["Ti", 0.7992, 0.6015, 0.4433], ["Ti", 0.9336, 0.5364, 0.1699], ["O", 0.3535, 0.2677, 0.7864], ["Ti", 0.0324, 0.8253, 0.1386], ["Ti", 0.9826, 0.8367, 0.8311], ["O", 0.6179, 0.8854, 0.7684], ["O", 0.3243, 0.6747, 0.5725], ["O", 0.8047, 0.7814, 0.8937], ["O", 0.9174, 0.9818, 0.9066], ["Ti", 0.6753, 0.2112, 0.7101], ["O", 0.8857, 0.3699, 0.2051], ["O", 0.5122, 0.3992, 0.7043], ["O", 0.7142, 0.2424, 0.3706], ["O", 0.1275, 0.2848, 0.3894], ["Ti", 0.4947, 0.6594, 0.549], ["Ti", 0.037, 0.5937, 0.6455], ["O", 0.7388, 0.3595, 0.6595], ["Zr", 0.0501, 0.2811, 0.2262], ["O", 0.9585, 0.3232, 0.5318], ["O", 0.0569, 0.6679, 0.1735], ["O", 0.5145, 0.8008, 0.4853], ["Ti", 0.4707, 0.3336, 0.8646], ["Ti", 0.3138, 0.8882, 0.1766], ["O", 0.0289, 0.8644, 0.3291], ["Ti", 0.8039, 0.3248, 0.5081], ["Ti", 0.2261, 0.2219, 0.9998], ["Ti", 0.5807, 0.9852, 0.121], ["Zr", 0.9287, 0.0729, 0.0538], ["O", 0.0722, 0.4453, 0.7202], ["Ti", 0.2963, 0.293, 0.3359], ["O", 0.1956, 0.224, 0.6308], ["O", 0.7497, 0.987, 0.3895], ["Zr", 0.1991, 0.0568, 0.7253], ["Ti", 0.6572, 0.1185, 0.4501], ["Ti", 0.8503, 0.6234, 0.908], ["Ti", 0.1271, 0.4971, 0.8753], ["O", 0.2247, 0.6698, 0.3535], ["O", 0.1289, 0.8836, 0.77], ["O", 0.2334, 0.9277, 0.5586], ["O", 0.162, 0.9223, 0.1353], ["O", 0.4523, 0.5528, 0.4411], ["O", 0.6294, 0.1134, 0.1962], ["O", 0.4499, 0.3063, 0.2776], ["O", 0.7546, 0.4472, 0.4248], ["O", 0.0871, 0.4502, 0.1701], ["O", 0.7313, 0.746, 0.403], ["O", 0.4696, 0.4856, 0.93], ["O", 0.1756, 0.3498, 0.9289], ["O", 0.3214, 0.735, 0.1371], ["O", 0.7802, 0.1529, 0.5602], ["Ti", 0.3985, 0.6076, 0.006], ["O", 0.134, 0.511, 0.522], ["O", 0.7355, 0.5446, 0.8272], ["O", 0.566, 0.1905, 0.5835], ["O", 0.5904, 0.8622, 0.2275], ["O", 0.2681, 0.4586, 0.3129], ["O", 0.5183, 0.6426, 0.7224], ["O", 0.3059, 0.9139, 0.3441], ["O", 0.9023, 0.5912, 0.5632], ["O", 0.6563, 0.5873, 0.5679], ["O", 0.674, 0.9722, 0.9893], ["O", 0.4058, 0.5251, 0.149], ["O", 0.2354, 0.2512, 0.19], ["O", 0.4186, 0.9835, 0.1026], ["O", 0.8766, 0.8971, 0.7033], ["Ti", 0.6281, 0.8619, 0.3809], ["Ti", 0.4661, 0.372, 0.1356], ["O", 0.8913, 0.5912, 0.3108], ["O", 0.8075, 0.1897, 0.0448], ["O", 0.2391, 0.5741, 0.9917], ["O", 0.3616, 0.8363, 0.758], ["Ti", 0.5029, 0.7821, 0.806], ["O", 0.34, 0.1587, 0.4358], ["Ti", 0.2316, 0.7611, 0.6933], ["Ti", 0.9143, 0.9905, 0.3409], ["Zr", 0.2171, 0.5795, 0.1883], ["Ti", 0.6375, 0.5085, 0.705], ["O", 0.4869, 0.7345, 0.9564], ["O", 0.0259, 0.0961, 0.7098], ["O", 0.9352, 0.1326, 0.26], ["O", 0.9604, 0.017, 0.4882], ["Ti", 0.8976, 0.0427, 0.6433], ["O", 0.9629, 0.6765, 0.7784], ["O", 0.5303, 0.0118, 0.4327], ["Zr", 0.3887, 0.2548, 0.6146], ["Ti", 0.2896, 0.5446, 0.4558], ["O", 0.0692, 0.1837, 0.0671]]}, "structure_after_r2scan": {"lattice_angstrom": [[11.034, 0.179, -0.008], [0.179, 11.203, -0.288], [-0.008, -0.288, 11.131]], "sites_fractional": [["Ti", 0.7471, 0.9225, 0.815], ["O", 0.4047, 0.0678, 0.6274], ["O", 0.235, 0.1026, 0.9125], ["Ti", 0.384, 0.9957, 0.4774], ["O", 0.9932, 0.76, 0.9848], ["O", 0.3849, 0.3219, 0.0251], ["O", 0.1113, 0.7382, 0.6035], ["O", 0.7769, 0.0817, 0.7492], ["O", 0.9589, 0.492, 0.9604], ["O", 0.6227, 0.2504, 0.8841], ["O", 0.8011, 0.6116, 0.077], ["O", 0.3341, 0.3875, 0.5122], ["O", 0.6084, 0.4037, 0.1062], ["O", 0.2663, 0.6597, 0.81], ["Zr", 0.152, 0.8306, 0.4515], ["Ti", 0.1459, 0.3531, 0.5558], ["Zr", 0.6972, 0.2617, 0.1784], ["O", 0.8924, 0.9183, 0.1675], ["Ti", 0.7678, 0.5811, 0.4605], ["Ti", 0.9059, 0.5255, 0.1758], ["O", 0.3856, 0.2338, 0.7898], ["Ti", 0.0329, 0.8072, 0.1348], ["Ti", 0.9891, 0.827, 0.8328], ["O", 0.6274, 0.8818, 0.7158], ["O", 0.3358, 0.6816, 0.573], ["O", 0.7958, 0.7738, 0.8679], ["O", 0.9174, 0.9692, 0.9118], ["Ti", 0.6902, 0.2228, 0.734], ["O", 0.867, 0.3606, 0.2096], ["O", 0.5381, 0.3753, 0.7095], ["O", 0.7198, 0.2153, 0.3563], ["O", 0.1571, 0.291, 0.3906], ["Ti", 0.5135, 0.6862, 0.5417], ["Ti", 0.038, 0.5937, 0.6324], ["O", 0.7938, 0.3278, 0.6822], ["Zr", 0.0445, 0.2812, 0.2419], ["O", 0.9803, 0.3338, 0.5148], ["O", 0.0243, 0.6533, 0.1829], ["O", 0.4723, 0.8383, 0.4712], ["Ti", 0.4779, 0.3303, 0.8783], ["Ti", 0.2584, 0.9229, 0.1762], ["O", 0.041, 0.849, 0.31], ["Ti", 0.8265, 0.3047, 0.5198], ["Ti", 0.2173, 0.2323, 0.0092], ["Ti", 0.5528, 0.9641, 0.0972], ["Zr", 0.9438, 0.0622, 0.0647], ["O", 0.0943, 0.4496, 0.7083], ["Ti", 0.322, 0.2817, 0.329], ["O", 0.2243, 0.2279, 0.6312], ["O", 0.761, 0.95, 0.3881], ["Zr", 0.2386, 0.0656, 0.7333], ["Ti", 0.682, 0.1019, 0.4503], ["Ti", 0.8449, 0.623, 0.9238], ["Ti", 0.0982, 0.4912, 0.8813], ["O", 0.2224, 0.6722, 0.359], ["O", 0.1369, 0.8798, 0.7935], ["O", 0.2461, 0.931, 0.5748], ["O", 0.1146, 0.9693, 0.1142], ["O", 0.4726, 0.5753, 0.429], ["O", 0.6012, 0.1015, 0.1529], ["O", 0.4806, 0.3059, 0.2665], ["O", 0.7431, 0.4228, 0.4485], ["O", 0.0779, 0.4463, 0.1931], ["O", 0.6643, 0.7216, 0.4398], ["O", 0.4645, 0.5062, 0.8828], ["O", 0.1646, 0.3443, 0.9111], ["O", 0.2189, 0.769, 0.1403], ["O", 0.8358, 0.1294, 0.5296], ["Ti", 0.3643, 0.6223, 0.9552], ["O", 0.1461, 0.5179, 0.5108], ["O", 0.7225, 0.5431, 0.8397], ["O", 0.6052, 0.1851, 0.5853], ["O", 0.5882, 0.8496, 0.2098], ["O", 0.3057, 0.4583, 0.2897], ["O", 0.5047, 0.688, 0.7316], ["O", 0.2726, 0.9379, 0.3454], ["O", 0.894, 0.6008, 0.5618], ["O", 0.6408, 0.5749, 0.5977], ["O", 0.6104, 0.936, 0.9366], ["O", 0.3874, 0.5716, 0.1163], ["O", 0.2442, 0.2292, 0.1905], ["O", 0.3874, 0.9781, 0.1017], ["O", 0.8911, 0.8828, 0.699], ["Ti", 0.6136, 0.8596, 0.367], ["Ti", 0.454, 0.4162, 0.1519], ["O", 0.8437, 0.5853, 0.3156], ["O", 0.803, 0.1692, 0.0666], ["O", 0.1984, 0.5679, 0.9949], ["O", 0.3648, 0.8972, 0.7744], ["Ti", 0.5062, 0.8342, 0.8262], ["O", 0.3697, 0.1622, 0.4317], ["Ti", 0.2569, 0.7744, 0.7106], ["Ti", 0.9241, 0.9734, 0.3353], ["Zr", 0.2026, 0.5821, 0.188], ["Ti", 0.5927, 0.5363, 0.7473], ["O", 0.4527, 0.755, 0.9608], ["O", 0.0552, 0.0897, 0.7052], ["O", 0.9634, 0.116, 0.2776], ["O", 0.0007, 0.9576, 0.4939], ["Ti", 0.9285, 0.0283, 0.6365], ["O", 0.9959, 0.6463, 0.7931], ["O", 0.5453, 0.0192, 0.4048], ["Zr", 0.417, 0.2536, 0.6073], ["Ti", 0.3068, 0.5537, 0.449], ["O", 0.0564, 0.2077, 0.0685]]}, "run_times": ["r²SCAN and HSE06 on the channel's crystal in our DFT code (4 atoms): 11 s on 16 vCPUs (Intel Xeon).", "melt and quench of the insulator on the channel with PET-MAD, 10 runs (282 atoms): 543 to 1,715 s each on 16 vCPUs (AMD EPYC, Intel Xeon).", "r²SCAN relaxation of the stack in our DFT code, 10 runs (372 atoms): 385 to 1,401 s each on 16 vCPUs (Intel Xeon).", "melt, quench and vibrations of the glass with PET-MAD, on its energy's gradient, 6 runs (105 atoms): 2,030 to 4,147 s each on 4 vCPUs (AMD EPYC, Intel Xeon).", "r²SCAN relaxation of the glass in our DFT code, 6 runs (105 atoms): 152 to 513 s each on 16 vCPUs (AMD EPYC, Intel Xeon).", "levels of the glass in our DFT code, once with HSE06 and twice with dielectric-dependent PBE0, 6 runs (105 atoms): 256 to 334 s each on 16 vCPUs (AMD EPYC)."]}